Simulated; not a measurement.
{"formula": "WTeO6", "space_group": "R-3", "property": "surface energy and band edges", "of": {"face": "(1 0 -1 0)", "termination": "2 O, with WTeO2 at 0.28 Å beneath it as cut"}, "method": {"name": "r²SCAN on a slab, with HSE06 for the band edges that are marked so", "program": "dft", "known_error": "In our tests on ten faces, ionisation energies were on average 0.4 eV off in HSE06 and 0.8 in r²SCAN, and up to 1.1 and 1.7 too low (MgO), and seven faces' affinities 0.3 and 0.4 eV off on average, and up to 0.9 and 1.2; the surface energy is untested."}, "notes": ["The band edges are the crystal's own, and leave out the face's states in the gap.", "The cut breaks 6.0 Te–O (1.90 Å) and 6.0 W–O (1.90 Å) bonds per nm², for the two new faces together.", "The slab is bare and stoichiometric. A learned potential (PET-OMat) chose its cut and starting positions, from which r²SCAN relaxed it, with its middle held. A reconstruction may have been missed.", "The values leave out spin–orbit coupling.", "The remaining notes are on the crystal's structure and ground state.", "The gap in r²SCAN is typically 20 to 30% too narrow, by our tests."], "caution": "Some of these results are doubtful; see the notes after them.", "values": {"surface_energy_J_per_m2": 1.06, "ionisation_energy_eV": 9.41, "electron_affinity_eV": 6.98, "ionisation_energy_hse06_eV": 10.26, "electron_affinity_hse06_eV": 6.87, "gap_at_face_eV": 1.34, "filled_surface_states_above_valence_top_eV": 1.08, "tensile_surface_stress_averaged_over_directions_N_per_m": -1.9, "outer_atoms_move_out_from_slab_middle_A": {"O": {"least": 0.87, "greatest": 1.04}}}, "structure": {"cell": {"a": 5.069, "c": 13.114}, "sites": [["W", "3a", 0, 0, 0], ["Te", "3b", 0, 0, 0.5], ["O", "18f", 0.0003, 0.3964, 0.2504]], "relaxed_in": "r²SCAN", "starting_structure": "a calculated one from the Alexandria database", "slab": {"atoms": 88, "thickness_A": 16.1, "surface_cell": {"a": 5.07, "b": 13.11, "gamma": 90.0}}}, "ground_state": {"method": "r²SCAN", "program": "dft", "energy_above_hull_meV_per_atom": 22, "magnetic_order": "none"}, "notes_on_the_results": {"notes": ["Relaxing moves O atoms by up to 1.6 Å, so the values are of a face that has rearranged, and may no longer end as it was cut."]}, "run_times": {"this_property": ["The learned potential PET-OMat, first guess at the structure, which DFT may not use (8 atoms): 8 s on 4 vCPUs (AMD EPYC).", "The learned potential PET-OMat, screening and relaxations of candidate slabs, 3 runs (at most 128 atoms): from 77 s (1 face) to 12 min (13 faces) on 16 vCPUs, summing to 15 min.", "r²SCAN relaxation in a fixed cell, 6 runs (cell with vacuum): from 20 s (24 atoms, 16 k-points, 9 steps) to 94 s (88 atoms, 8 k-points, 8 steps) on 16 vCPUs, summing to 4.7 min.", "r²SCAN single point, 7 runs (cell with vacuum): from 12 s (56 atoms, 3 k-points) to 65 s (48 atoms, 12 k-points) on 16 vCPUs (Intel Xeon), summing to 3.5 min.", "r²SCAN single point, 5 runs: from 6 s (8 atoms, 112 k-points) to 22 s (24 atoms, 16 k-points, cell with vacuum) on 4 vCPUs (Intel Xeon), summing to 71 s.", "r²SCAN single point with band energies, 3 runs (cell with vacuum): from 42 s (40 atoms, 16 k-points, bands at 38 k-points) to 2.1 min (88 atoms, 8 k-points, bands at 22 k-points) on 16 vCPUs (Intel Xeon), summing to 4.2 min.", "r²SCAN single point with band energies, 2 runs (8 atoms, bands at 1 k-point): 5 s (98 k-points) and 5 s (4×4×4 k-mesh) on 4 vCPUs (Intel Xeon).", "HSE06 single point with band energies (8 atoms, 98 k-points, bands at 1 k-point): 14 s on 16 vCPUs (Intel Xeon).", "HSE06 single point, 3 runs (cell with vacuum): from 15 s (24 atoms, 9 k-points) to 66 s (56 atoms, 3 k-points) on 16 vCPUs, summing to 2.0 min.", "Together these used 8.1 vCPU-hours.", "These runs were for 3 cuts of its faces together."]}}